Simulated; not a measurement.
{"material": "Cu₃Au(111) on ZnF₂(100) (rutile structure)", "family": "metal films on oxides and halides", "design": {"metal": "Cu3Au(111)", "substrate": "ZnF2(100)"}, "interface": "Cu₃Au(111) on ZnF₂(100) (rutile structure)", "metal_structure": "L1₂", "model": "A clean film on a clean face, at 0 K. It is strained to a common cell with at least six of its atoms to a layer, and never to a smaller one or a multiple of that, even where the two lattices match, so it usually meets the face at many different sites. The work of adhesion is the work to part them, or twice the metal's surface energy if that is less. The contact angle follows from it by the Young–Dupré equation.", "method": "r²SCAN+rVV10 with PAW at 450 eV, in the DFT code. The learned potential PET-MAD searched for the face's reconstruction and the film's placing, and DFT relaxed the lowest that it found, with the ceramic's lower half held and the film's outer layers rigid. There is no dipole correction. Each material's crystal and surface energy, and an insulator's band edges, were calculated once beforehand, and aren't among this design's timed runs.", "check_against_measurements": {"summary": "The work of adhesion was compared with published wetting, mostly read at second hand (Harding 1970, Ogino 1973, Li 1992, Gladkikh 2015, and others). Nearly all is of liquid drops, whose works were divided by 0.78, the median ratio of the liquids' measured tensions to the calculated surface energies. On 46 pairs, changes were 0.73 J/m² off, against 0.84 for predicting none, but changes of substrate alone were no better than predicting none, and Fe, Co and Ni on silica came out about 1 J/m² too low. So the least change is supported only for a change of metal. A single contact angle, fitted to all pairs, does better, at 0.60. Pairs that reacted in the laboratory were left out, though some are allowed here, such as Ti on MgO. The angle was not scored, and the height and the barrier are unchecked. Three pairs that were found later, on Y₂O₃ and BaTiO₃, were missed by 0.4 to 0.6 J/m², and leave those figures nearly as they are. Only 16 of the listed crystals were compared, so the rest are unchecked, as are films of Sb, Bi and compounds.", "properties": {"work of adhesion": {"bar": "missed, with an error in a change of 0.73 J/m² where at most 0.45 was allowed, and 73% of signs right where 80% were needed", "least_change_taken_as_resolved": "0.8 J/m²"}}, "failed": {"a work of adhesion's change between two substrates": "an error in a change of 0.68 J/m², against a bar of 0.45 and 0.60 for predicting no change"}}, "warnings": ["The film is perfectly ordered, and none of its elements is let gather at a face. Its contact angle is only formal."], "work_of_adhesion_J_per_m2": 0.64, "work_to_part_J_per_m2": 0.64, "work_to_part_before_sides_relax_J_per_m2": 0.99, "work_to_part_by_PET_MAD_J_per_m2": 0.4, "given_back_as_sides_relax_J_per_m2": {"film": 0.01, "ceramic": 0.35}, "contact_angle_degrees": 128, "metal_surface_energy_J_per_m2": 1.63, "ceramic_surface_energy_mean_of_both_faces_J_per_m2": 0.8, "first_layer_above_highest_ceramic_atom_angstrom": 1.98, "first_layer_to_nearest_ceramic_atom": {"Au–F": {"least_angstrom": 3.01, "mean_angstrom": 3.15, "film_atoms": 5, "film_atoms_near_the_least": 5, "near_means_within_angstrom": 0.35}, "Au–Zn": {"least_angstrom": 2.81, "mean_angstrom": 2.91, "film_atoms": 5, "film_atoms_near_the_least": 5, "near_means_within_angstrom": 0.35}, "Cu–F": {"least_angstrom": 2.08, "mean_angstrom": 2.57, "film_atoms": 15, "film_atoms_near_the_least": 8, "near_means_within_angstrom": 0.35}, "Cu–Zn": {"least_angstrom": 2.84, "mean_angstrom": 3.07, "film_atoms": 15, "film_atoms_near_the_least": 13, "near_means_within_angstrom": 0.35}}, "in_the_top_angstrom_of_a_cell_of_the_bare_face": "1 F and 1 Zn", "area_angstrom2": 116.8, "film_principal_strains": [0.029, -0.0505], "angle_as_laid_between_film_shortest_in_plane_bond_and_face_shortest_repeat_degrees": 0.0, "k_mesh": [3, 2, 1], "electron_barrier_with_HSE06_edges_eV": 1.67, "ceramic_HSE06_gap_on_its_mesh_eV": 6.19, "barrier_range_over_the_middle_atoms_eV": 0.27, "barrier_definition": "The bulk's HSE06 conduction edge, lined up on the electrostatic potential at the slab's middle atoms, less the slab's r²SCAN+rVV10 Fermi level. The range is the span of those atoms' line-ups. That span is between single sites of a thin, relaxed slab, and isn't the mean's error. In 173 test designs the innermost atoms alone moved the mean by at most about 0.25 eV.", "bulk_HSE06_and_r2SCAN_edges_seconds_on_16_CPUs": 20, "crystals": ["ZnF₂ is indexed in P42/mnm, with a = 4.683 Å, c = 3.118 Å, as DFT relaxed it. It started from the Crystallography Open Database's entry 2103615, which PET-MAD relaxed first.", "Cu₃Au is indexed in Pm-3m, with a = 3.716 Å, as DFT relaxed it. It started from the Crystallography Open Database's entry 9013496, which PET-MAD relaxed first."], "structure_relaxed_by_PET_MAD": {"cell_angstrom": [[-9.366, 0.0, 0.0], [4.683, -12.474, 0.0], [0.0, 0.0, 28.667]], "elements": ["F", "F", "F", "F", "F", "F", "F", "F", "Zn", "Zn", "Zn", "Zn", "Zn", "Zn", "Zn", "Zn", "F", "F", "F", "F", "F", "F", "F", "F", "F", "F", "F", "F", "F", "F", "F", "F", "Zn", "Zn", "Zn", "Zn", "Zn", "Zn", "Zn", "Zn", "F", "F", "F", "F", "F", "F", "F", "F", "F", "F", "F", "F", "F", "F", "F", "F", "Zn", "Zn", "Zn", "Zn", "Zn", "Zn", "Zn", "Zn", "F", "F", "F", "F", "F", "F", "F", "F", "F", "F", "F", "F", "F", "F", "F", "F", "Zn", "Zn", "Zn", "Zn", "Zn", "Zn", "Zn", "Zn", "F", "F", "F", "F", "F", "F", "F", "F", "Cu", "Cu", "Cu", "Cu", "Cu", "Cu", "Cu", "Cu", "Cu", "Cu", "Cu", "Cu", "Cu", "Cu", "Cu", "Au", "Au", "Au", "Au", "Au", "Cu", "Cu", "Cu", "Cu", "Cu", "Cu", "Cu", "Cu", "Cu", "Cu", "Cu", "Cu", "Cu", "Cu", "Cu", "Au", "Au", "Au", "Au", "Au", "Cu", "Cu", "Cu", "Cu", "Cu", "Cu", "Cu", "Cu", "Cu", "Cu", "Cu", "Cu", "Cu", "Cu", "Cu", "Au", "Au", "Au", "Au", "Au", "Cu", "Cu", "Cu", "Cu", "Cu", "Cu", "Cu", "Cu", "Cu", "Cu", "Cu", "Cu", "Cu", "Cu", "Cu", "Au", "Au", "Au", "Au", "Au"], "positions_angstrom": [[-2.964, -9.359, 5.5], [1.719, -9.359, 5.5], [-2.964, -6.24, 5.5], [1.719, -6.24, 5.5], [-2.964, -3.122, 5.5], [-7.647, -3.122, 5.5], [-2.964, -0.004, 5.5], [-7.647, -0.004, 5.5], [-2.39, -7.799, 6.48], [2.293, -7.799, 6.48], [-2.39, -4.681, 6.48], [-7.073, -4.681, 6.48], [-2.39, -1.563, 6.48], [-7.073, -1.563, 6.48], [2.293, -10.918, 6.48], [-2.39, -10.918, 6.48], [-1.305, -9.356, 7.346], [3.378, -9.356, 7.346], [-1.305, -6.238, 7.346], [-5.988, -6.238, 7.346], [-1.305, -3.12, 7.346], [-5.988, -3.12, 7.346], [-1.305, -0.001, 7.346], [-5.988, -0.001, 7.346], [-3.711, -7.797, 7.964], [0.972, -7.797, 7.964], [-3.711, -4.678, 7.964], [0.972, -4.678, 7.964], [-3.711, -1.56, 7.964], [-8.394, -1.56, 7.964], [0.972, -10.915, 7.964], [-3.711, -10.915, 7.964], [-0.002, -9.356, 8.852], [-4.685, -9.356, 8.852], [-0.002, -6.237, 8.852], [-4.685, -6.237, 8.852], [-0.002, -3.119, 8.852], [-4.685, -3.119, 8.852], [-0.002, -0.0, 8.852], [-4.685, -0.0, 8.852], [-0.923, -7.796, 9.776], [-5.606, -7.796, 9.776], [-0.923, -4.678, 9.776], [-5.606, -4.678, 9.776], [-0.923, -1.559, 9.776], [-5.606, -1.559, 9.776], [3.76, -10.914, 9.776], [-0.923, -10.914, 9.776], [-3.326, -9.358, 10.405], [1.351, -9.346, 10.405], [-3.323, -6.234, 10.401], [1.36, -6.239, 10.401], [-3.332, -3.126, 10.406], [-8.01, -3.116, 10.405], [-3.33, 0.0, 10.399], [-8.012, 0.001, 10.408], [-2.329, -7.793, 11.198], [2.361, -7.791, 11.207], [-2.322, -4.68, 11.206], [-7.013, -4.679, 11.197], [-2.326, -1.564, 11.184], [-7.0, -1.554, 11.194], [2.356, -10.907, 11.184], [-2.316, -10.917, 11.195], [-1.335, -9.357, 12.092], [3.348, -9.357, 12.096], [-1.333, -6.239, 12.108], [-6.016, -6.232, 12.108], [-1.333, -3.115, 12.095], [-6.019, -3.116, 12.089], [-1.337, 0.001, 12.072], [-6.012, 0.001, 12.108], [-3.586, -7.784, 12.838], [1.095, -7.783, 12.851], [-3.588, -4.689, 12.85], [1.097, -4.689, 12.842], [-3.578, -1.571, 12.823], [-8.261, -1.556, 12.832], [1.102, -10.9, 12.824], [-3.579, -10.915, 12.834], [0.004, -9.354, 13.533], [-4.661, -9.365, 13.541], [-0.016, -6.237, 13.576], [-4.698, -6.235, 13.576], [0.025, -3.108, 13.542], [-4.678, -3.118, 13.529], [0.005, 0.0, 13.508], [-4.632, 0.0, 13.545], [-0.844, -7.834, 14.494], [-5.496, -7.836, 14.483], [-0.815, -4.635, 14.485], [-5.525, -4.638, 14.494], [-0.837, -1.536, 14.463], [-5.481, -1.54, 14.483], [3.844, -10.942, 14.465], [-0.796, -10.938, 14.488], [-14.91, -1.311, 16.649], [-5.556, -11.247, 16.625], [-5.5, -6.289, 16.788], [-10.201, -3.813, 16.694], [-10.22, -8.734, 16.688], [-5.541, -3.791, 16.678], [-10.239, -1.273, 16.624], [-5.516, -8.711, 16.703], [-10.185, -6.238, 16.787], [-10.229, -11.213, 16.65], [-12.659, -2.528, 16.738], [-7.992, -0.024, 16.742], [-12.622, -7.503, 16.757], [-7.941, -5.022, 16.755], [-7.975, -9.995, 16.737], [-7.894, -2.532, 16.603], [-12.59, -0.024, 16.591], [-7.867, -7.503, 16.643], [-12.551, -5.022, 16.642], [-3.21, -9.992, 16.606], [-8.736, -1.276, 18.834], [-8.733, -11.259, 18.836], [-8.721, -6.272, 18.875], [-13.421, -3.76, 18.842], [-4.051, -8.763, 18.85], [-8.735, -3.759, 18.848], [-13.415, -1.261, 18.838], [-8.737, -8.761, 18.845], [-4.038, -6.249, 18.876], [-4.054, -11.248, 18.834], [-6.384, -2.515, 18.811], [-11.054, -0.024, 18.788], [-6.403, -7.511, 18.869], [-11.085, -5.011, 18.866], [-11.068, -10.006, 18.816], [-11.069, -2.515, 18.836], [-6.385, -0.024, 18.827], [-11.075, -7.516, 18.88], [-6.392, -5.006, 18.878], [-6.388, -10.008, 18.839], [-7.238, -3.768, 21.021], [-11.921, -1.273, 21.021], [-7.238, -8.757, 21.021], [-11.921, -6.262, 21.021], [-2.555, -11.252, 21.021], [-7.238, -1.273, 21.021], [-7.238, -11.252, 21.021], [-7.238, -6.262, 21.021], [-11.921, -3.768, 21.021], [-11.921, -8.757, 21.021], [-9.58, -2.52, 21.021], [-14.263, -0.026, 21.021], [-9.58, -7.51, 21.021], [-4.897, -5.015, 21.021], [-4.897, -10.004, 21.021], [-14.263, -2.52, 21.021], [-9.58, -0.026, 21.021], [-4.897, -7.51, 21.021], [-9.58, -5.015, 21.021], [-9.58, -10.004, 21.021], [-15.043, -1.273, 23.167], [-5.677, -11.252, 23.167], [-5.677, -6.262, 23.167], [-10.36, -3.768, 23.167], [-10.36, -8.757, 23.167], [-5.677, -3.768, 23.167], [-10.36, -1.273, 23.167], [-5.677, -8.757, 23.167], [-10.36, -6.262, 23.167], [-10.36, -11.252, 23.167], [-12.702, -2.52, 23.167], [-8.019, -0.026, 23.167], [-12.702, -7.51, 23.167], [-8.019, -5.015, 23.167], [-8.019, -10.004, 23.167], [-8.019, -2.52, 23.167], [-12.702, -0.026, 23.167], [-8.019, -7.51, 23.167], [-12.702, -5.015, 23.167], [-3.336, -10.004, 23.167]]}, "structure_relaxed_by_DFT": {"cell_angstrom": [[-9.366, 0.0, 0.0], [4.683, -12.474, 0.0], [0.0, 0.0, 28.667]], "elements": ["F", "F", "F", "F", "F", "F", "F", "F", "Zn", "Zn", "Zn", "Zn", "Zn", "Zn", "Zn", "Zn", "F", "F", "F", "F", "F", "F", "F", "F", "F", "F", "F", "F", "F", "F", "F", "F", "Zn", "Zn", "Zn", "Zn", "Zn", "Zn", "Zn", "Zn", "F", "F", "F", "F", "F", "F", "F", "F", "F", "F", "F", "F", "F", "F", "F", "F", "Zn", "Zn", "Zn", "Zn", "Zn", "Zn", "Zn", "Zn", "F", "F", "F", "F", "F", "F", "F", "F", "F", "F", "F", "F", "F", "F", "F", "F", "Zn", "Zn", "Zn", "Zn", "Zn", "Zn", "Zn", "Zn", "F", "F", "F", "F", "F", "F", "F", "F", "Cu", "Cu", "Cu", "Cu", "Cu", "Cu", "Cu", "Cu", "Cu", "Cu", "Cu", "Cu", "Cu", "Cu", "Cu", "Au", "Au", "Au", "Au", "Au", "Cu", "Cu", "Cu", "Cu", "Cu", "Cu", "Cu", "Cu", "Cu", "Cu", "Cu", "Cu", "Cu", "Cu", "Cu", "Au", "Au", "Au", "Au", "Au", "Cu", "Cu", "Cu", "Cu", "Cu", "Cu", "Cu", "Cu", "Cu", "Cu", "Cu", "Cu", "Cu", "Cu", "Cu", "Au", "Au", "Au", "Au", "Au", "Cu", "Cu", "Cu", "Cu", "Cu", "Cu", "Cu", "Cu", "Cu", "Cu", "Cu", "Cu", "Cu", "Cu", "Cu", "Au", "Au", "Au", "Au", "Au"], "positions_angstrom": [[-2.964, -9.359, 5.5], [1.719, -9.359, 5.5], [-2.964, -6.24, 5.5], [1.719, -6.24, 5.5], [-2.964, -3.122, 5.5], [-7.647, -3.122, 5.5], [-2.964, -0.004, 5.5], [-7.647, -0.004, 5.5], [-2.39, -7.799, 6.48], [2.293, -7.799, 6.48], [-2.39, -4.681, 6.48], [-7.073, -4.681, 6.48], [-2.39, -1.563, 6.48], [-7.073, -1.563, 6.48], [2.293, -10.918, 6.48], [-2.39, -10.918, 6.48], [-1.305, -9.356, 7.346], [3.378, -9.356, 7.346], [-1.305, -6.238, 7.346], [-5.988, -6.238, 7.346], [-1.305, -3.12, 7.346], [-5.988, -3.12, 7.346], [-1.305, -0.001, 7.346], [-5.988, -0.001, 7.346], [-3.711, -7.797, 7.964], [0.972, -7.797, 7.964], [-3.711, -4.678, 7.964], [0.972, -4.678, 7.964], [-3.711, -1.56, 7.964], [-8.394, -1.56, 7.964], [0.972, -10.915, 7.964], [-3.711, -10.915, 7.964], [-0.002, -9.356, 8.852], [-4.685, -9.356, 8.852], [-0.002, -6.237, 8.852], [-4.685, -6.237, 8.852], [-0.002, -3.119, 8.852], [-4.685, -3.119, 8.852], [-0.002, -0.0, 8.852], [-4.685, -0.0, 8.852], [-0.923, -7.796, 9.776], [-5.606, -7.796, 9.776], [-0.923, -4.678, 9.776], [-5.606, -4.678, 9.776], [-0.923, -1.559, 9.776], [-5.606, -1.559, 9.776], [3.76, -10.914, 9.776], [-0.923, -10.914, 9.776], [-3.307, -9.352, 10.342], [1.387, -9.333, 10.346], [-3.284, -6.224, 10.344], [1.399, -6.255, 10.345], [-3.296, -3.143, 10.344], [-7.99, -3.126, 10.341], [-3.308, -0.001, 10.329], [-7.985, -0.002, 10.331], [-2.336, -7.778, 11.23], [2.4, -7.793, 11.266], [-2.284, -4.684, 11.263], [-7.017, -4.701, 11.23], [-2.326, -1.582, 11.198], [-6.999, -1.551, 11.209], [2.356, -10.894, 11.2], [-2.315, -10.927, 11.21], [-1.319, -9.354, 11.984], [3.41, -9.362, 12.034], [-1.29, -6.246, 12.08], [-5.972, -6.232, 12.084], [-1.272, -3.114, 12.029], [-6.001, -3.123, 11.981], [-1.324, -0.001, 11.96], [-5.958, -0.002, 12.008], [-3.624, -7.773, 12.806], [1.048, -7.798, 12.803], [-3.634, -4.679, 12.797], [1.06, -4.707, 12.805], [-3.614, -1.588, 12.752], [-8.3, -1.531, 12.761], [1.067, -10.888, 12.756], [-3.617, -10.946, 12.763], [-0.025, -9.36, 13.495], [-4.609, -9.38, 13.602], [0.0, -6.26, 13.675], [-4.677, -6.218, 13.678], [0.076, -3.1, 13.598], [-4.704, -3.118, 13.489], [-0.046, -0.003, 13.473], [-4.606, -0.003, 13.581], [-1.153, -7.88, 14.244], [-5.743, -7.858, 14.258], [-1.066, -4.619, 14.249], [-5.832, -4.595, 14.238], [-1.102, -1.53, 14.188], [-5.743, -1.55, 14.188], [3.579, -10.953, 14.191], [-1.063, -10.932, 14.19], [-15.088, -1.312, 16.259], [-5.716, -11.272, 16.256], [-5.678, -6.295, 16.335], [-10.403, -3.806, 16.275], [-10.391, -8.758, 16.259], [-5.711, -3.776, 16.258], [-10.402, -1.262, 16.256], [-5.715, -8.729, 16.276], [-10.36, -6.241, 16.333], [-10.404, -11.223, 16.259], [-12.818, -2.54, 16.282], [-8.139, -0.03, 16.285], [-12.796, -7.51, 16.268], [-8.115, -5.026, 16.267], [-8.136, -9.996, 16.282], [-8.091, -2.542, 16.118], [-12.77, -0.03, 16.12], [-8.069, -7.495, 16.14], [-12.754, -5.042, 16.135], [-3.406, -9.991, 16.118], [-8.897, -1.283, 18.379], [-8.896, -11.264, 18.384], [-8.889, -6.273, 18.402], [-13.586, -3.772, 18.376], [-4.215, -8.766, 18.383], [-8.897, -3.764, 18.38], [-13.578, -1.266, 18.381], [-8.903, -8.758, 18.375], [-4.205, -6.256, 18.401], [-4.215, -11.247, 18.375], [-6.559, -2.523, 18.352], [-11.235, -0.03, 18.355], [-6.573, -7.515, 18.387], [-11.258, -5.016, 18.384], [-11.242, -10.009, 18.354], [-11.242, -2.523, 18.389], [-6.556, -0.029, 18.382], [-11.247, -7.517, 18.408], [-6.565, -5.015, 18.408], [-6.56, -10.009, 18.389], [-7.401, -3.761, 20.542], [-12.084, -1.266, 20.542], [-7.401, -8.75, 20.542], [-12.084, -6.255, 20.542], [-2.718, -11.245, 20.542], [-7.401, -1.266, 20.542], [-7.401, -11.245, 20.542], [-7.401, -6.255, 20.542], [-12.084, -3.761, 20.542], [-12.084, -8.75, 20.542], [-9.742, -2.513, 20.542], [-14.425, -0.018, 20.542], [-9.742, -7.503, 20.542], [-5.059, -5.008, 20.542], [-5.059, -9.997, 20.542], [-14.425, -2.513, 20.543], [-9.742, -0.018, 20.543], [-5.059, -7.503, 20.543], [-9.742, -5.008, 20.543], [-9.742, -9.997, 20.543], [-15.206, -1.266, 22.688], [-5.84, -11.245, 22.688], [-5.84, -6.255, 22.688], [-10.523, -3.761, 22.688], [-10.523, -8.75, 22.688], [-5.84, -3.761, 22.688], [-10.523, -1.266, 22.688], [-5.84, -8.75, 22.688], [-10.523, -6.255, 22.688], [-10.523, -11.245, 22.688], [-12.864, -2.513, 22.688], [-8.181, -0.018, 22.688], [-12.864, -7.503, 22.688], [-8.181, -5.008, 22.688], [-8.181, -9.997, 22.688], [-8.181, -2.513, 22.688], [-12.864, -0.018, 22.688], [-8.181, -7.503, 22.688], [-12.864, -5.008, 22.688], [-3.498, -9.997, 22.688]]}, "run_times": ["search of a film's placings with PET-MAD (176 atoms): 159 s on 16 vCPUs (AMD EPYC).", "r²SCAN+rVV10 relaxation of a slab, 5 runs (80 to 176 atoms): 37 to 1,612 s each on 16 vCPUs (AMD EPYC, Intel Xeon).", "r²SCAN+rVV10 levels of a slab (176 atoms): 175 s on 16 vCPUs (AMD EPYC)."]}